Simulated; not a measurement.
{"formula": "Sr5Ga2P6", "space_group": "Pbam", "property": "Bader charges", "method": {"name": "r²SCAN+rVV10, with Bader's analysis of the density", "program": "our DFT code", "known_error": "In our tests on over 100 crystals, our DFT code's and VASP's mean charges of an element differed by 0.01 e in the median, and by about 0.3 e at most, in perchlorates, where our DFT code's match a calculation with all the electrons."}, "notes": ["Sites are numbered by element in the order of the structure's list, and are given only where an element's atoms differ by 0.05 e or more.", "A Bader charge is not an oxidation state: in a salt it's usually smaller, and in an alloy it also counts how the atoms share the space.", "Our own script averages the atoms' charges, and gives any maximum of the density on a bond between two like atoms of a non-metal or metalloid to those atoms."], "caution": "The crystal's structure or ground state is in some doubt; see the notes after the results.", "structure": {"cell": {"a": 11.736, "b": 13.356, "c": 4.13}, "sites": [["Sr", "2a", 0, 0, 0], ["Sr", "4g", 0.0818, 0.2581, 0], ["Sr", "4g", 0.1754, 0.5153, 0], ["Ga", "4h", 0.1813, 0.7127, 0.5], ["P", "4g", 0.1636, 0.8101, 0], ["P", "4h", 0.0093, 0.4161, 0.5], ["P", "4h", 0.1589, 0.1037, 0.5]], "relaxed_in": "r²SCAN+rVV10", "starting_structure": "a calculated one from the Alexandria database"}, "values": {"mean_charges_e": {"Sr": 1.42, "Ga": 0.65, "P": -1.4}, "charges_of_unlike_sites_e": {"P1": -1.33, "P2": -1.21, "P3": -1.66}, "mean_basin_volumes_Å3": {"Sr": 18.9, "Ga": 16.9, "P": 32.6}}, "ground_state": {"method": "r²SCAN+rVV10", "program": "our DFT code", "energy_above_hull_meV_per_atom": 18, "magnetic_order": "none"}, "notes_on_the_results": {"notes": ["The remaining notes are on the crystal's structure and ground state.", "In r²SCAN+rVV10, a gap as narrow as this crystal's is often half the real one, or less."]}, "run_times": {"this_property": ["Our DFT code, r²SCAN+rVV10 single point with Bader charges (26 atoms, 72 k-points): 26 s on 16 vCPUs (Intel Xeon)."]}}